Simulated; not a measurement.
{"fragment": "CH3OH", "formula": "CH4O", "covered_by": "F*, 14 in the cell, or 12.8 a nm²", "face": "Ir(211)", "about": "Part of a network of reactions for the thermal atomic layer deposition of Ir on itself. The slab was cut from the crystal at rev-vdW-DF2's lattice (a = 3.859 Å), and is 8.5 Å thick, with its lowest 50% of atoms held. It has (111) terraces three atoms wide, between (100) steps. In rev-vdW-DF2's tests of this slab with Cl, CO and an adatom, a finer k-mesh than the energies' moved an energy of adsorption by up to 0.008 eV (0.4%), a wider cell (where the site was the same) by 0.009 eV (0.5%), and more held layers by 0.02 eV (1.2%), where the percentages are of those energies' mean size.", "method": "Plane-wave PAW DFT in our DFT code. rev-vdW-DF2 made the structures and vibrations, from starts that learned potentials proposed, and r²SCAN+rVV10, optB88-vdW and RPBE are single points on those structures. optB88-vdW is close kin to rev-vdW-DF2, so their agreement shows little. RPBE has no dispersion, so it binds large fragments too weakly, to the slab and to each other. A star marks what is adsorbed. Energies are electronic, with no zero-point energy unless they say so. PET-MAD ran with D3 dispersion. The slab is Ir72, with its lowest 36 atoms held, in a cell of 1.09 nm² by 25 Å, with a dipole correction. Its k-mesh is 2×2 shifted for structures and 3×3 shifted for energies, which are extrapolated from a Gaussian smearing of 0.2 eV. Each energy had a search for lower electronic states. rev-vdW-DF2's also tested for a magnet, and the other methods have spin only where it found one. In a bond or a structure the slab's atoms are marked (s) and the layer's (l), and z is from the slab's highest atom under the layer alone. Atoms count as bonded within 1.22 times the sum of their covalent radii plus 0.1 Å, and hollows of different stacking aren't told apart. Wavenumbers are with the slab held still, so by the reduced mass the stretch of a bond to one of its atoms is too low, by up to about half where that atom is much the lighter. The layer is held still too, so the stretch of a heavy atom's bond to one of its light atoms can be several times too low. The layer's copies are spectators, and whatever the equation names is added to them. Every structure has that same count, which stay whole on the slab but are arranged anew, and its energy is taken against the layer alone, as its own search arranged it, which needn't be the lowest way. What is added can squeeze the spectators into the rest of a small cell, which can cost more than on a wide face at this coverage. Only a metal atom that is added, bare or in a complex, may bond to spectators, and not if one of its ligands is their like. Any other bond to one counts as another species, and so as another step. Whether such a layer would form, or last at a process's temperature, isn't tested here.", "the_layer_alone_in_rev-vdW-DF2": {"copies_by_their_bonds": {"F to 2 Ir": 8, "F to 1 Ir": 6}}, "known_errors": ["Against 9 binding energies of H, O and small molecules on Ru, Rh and Ir, derived from measurements, the mean absolute error was 0.33 eV (29% of the mean size) in rev-vdW-DF2, 0.49 (43%) in r²SCAN+rVV10, 0.33 (29%) in optB88-vdW and 0.29 (25%) in RPBE. In rev-vdW-DF2, all of them were too strong. RPBE's error is mostly that of NH₃ and two alkanes, which it binds too weakly or not at all. In rev-vdW-DF2, 7 differences between them of over 0.2 eV (0.61 on average) were 25% off, and 100% had the right sign. So rev-vdW-DF2 missed our pass mark (0.2 eV and 25%, with differences under 50% off and 85% right in sign). Trends between faces are barely tested. No measured case had a halogen, a precursor or a large ligand, or was on Mo or a compound.", "That check is of clean faces. Among spectators only two values were checked, water's binding among O on Ru and CO's barrier to burning among O on Rh (with 0.44 of a layer, against the measured 0.5), and the mean absolute error was 0.18 eV (20% of the mean size) in rev-vdW-DF2, 0.33 (37%) in r²SCAN+rVV10, 0.18 (21%) in optB88-vdW and 0.27 (30%) in RPBE. These are too few for a pass.", "A lower arrangement may exist. A fragment that is no step's reactant has seldom had such a start.", "Of 161 random states and tops on covered faces, a search twice as long from another seed found one lower by over 0.1 eV for 29 (18%), by 1.12 eV at most, and only a higher one for 25. It found one for 1 of the 2 that had none.", "In 14 random cases with no spin in the narrower cells, VASP's r²SCAN+rVV10 gave the saddles' heights over their two ends within 0.008 eV of this program's on average (1.0% of their mean size), and 0.04 eV at worst."], "search": "The learned potential PET-MAD relaxed 68 starts, and then 32 changes to the lowest. Some were set aside, as it bonded to a spectator (1 start). Another learned potential relaxed the lowest again. DFT relaxed 6 of the proposed structures. The given state is from one that was taken from the path of a step.", "reaction": "CH3OH(g) → CH3OH*", "its_energy_eV": {"covered": {"rev-vdW-DF2": -1.66, "r²SCAN+rVV10": -1.45, "optB88-vdW": -1.7, "RPBE": -1.02, "range": "0.68 eV, 47% of their mean size (0.25 eV without RPBE)", "signs": "agree"}, "clean": {"rev-vdW-DF2": -0.92, "r²SCAN+rVV10": -1.11, "optB88-vdW": -0.93, "RPBE": -0.27}}, "rise_from_the_clean_face_eV": {"rev-vdW-DF2": -0.74, "r²SCAN+rVV10": -0.34, "optB88-vdW": -0.76, "RPBE": -0.75, "range": "0.42 eV, 65% of their mean size (0.42 eV without RPBE)", "signs": "agree"}, "in_rev-vdW-DF2": {"bonded": "O to 1 Ir", "bonded_on_the_clean_face": "O to 1 Ir", "bonds_to_the_slab_Å": {"O5–Ir(s)": [2.06]}, "own_bonds_Å": {"C1–H2": 1.09, "C1–H3": 1.1, "C1–H4": 1.1, "C1–O5": 1.48, "O5–H6": 1.01}, "bader_charge_e": 0.28, "bader_charges_e": {"C1": 0.38, "H2": 0.1, "H3": 0.09, "H4": 0.07, "O5": -1.0, "H6": 0.64}, "work_function_eV": {"the_layer_alone": 7.7, "with_it": 7.31}, "wavenumbers_cm-1": "92 132 143 184 246 417 793 888 1119 1128 1395 1419 1427 1437 2977 3033 3067 3120", "to_the_nearest_spectators_Å": ["H6–F(l) 1.59", "H3–F(l) 2.28", "H2–F(l) 2.29"], "structure_Å": "C1 0.00 0.00 2.75; H2 0.98 -0.40 2.48; H3 -0.07 1.07 2.51; H4 -0.22 -0.20 3.81; O5 -1.02 -0.75 1.98; H6 -1.91 -0.33 2.17; Ir(s) -0.94 -0.91 -0.08; F(l) -3.07 0.72 1.85; F(l) 0.25 2.72 0.98; F(l) 1.28 -2.57 1.82"}, "run_times": ["a search for a fragment's layers with the learned potential PET-MAD (98 atoms): 3,313 s on 16 vCPUs (AMD EPYC).", "anneals by molecular dynamics, and relaxations with a learned potential, and not DFT (86 atoms): 99 s on one shared H100.", "relaxations with a learned potential, and not DFT, 2 runs (86 to 92 atoms): 2 s each on one shared H100.", "rev-vdW-DF2 relaxation of a slab in our DFT code, 10 runs (86 to 92 atoms): 44 to 997 s each on 16 vCPUs (AMD EPYC, Intel Xeon).", "rev-vdW-DF2 single point on a slab in our DFT code, with a search for lower electronic states, 3 runs (86 to 92 atoms): 36 to 870 s each on 16 vCPUs (AMD EPYC, Intel Xeon).", "a search for a fragment's poses with the learned potential PET-MAD (78 atoms): 302 s on 16 vCPUs (Intel Xeon).", "a search for a fragment's poses among spectators with the learned potential PET-MAD (92 atoms): 600 s on 16 vCPUs (Intel Xeon).", "r²SCAN+rVV10 single point on a slab in our DFT code, with a search for lower electronic states, 2 runs (86 to 92 atoms): 187 to 454 s each on 16 vCPUs (AMD EPYC, Intel Xeon).", "optB88-vdW single point on a slab in our DFT code, with a search for lower electronic states, 2 runs (86 to 92 atoms): 60 to 152 s each on 16 vCPUs (AMD EPYC, Intel Xeon).", "RPBE single point on a slab in our DFT code, with a search for lower electronic states, 2 runs (86 to 92 atoms): 53 to 61 s each on 16 vCPUs (AMD EPYC).", "rev-vdW-DF2 force constants of an adsorbate by finite differences in our DFT code (92 atoms): 1,157 s on 16 vCPUs (Intel Xeon)."]}